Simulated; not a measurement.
{"formula": "Zr2NbSe4", "space_group": "C2/m", "property": "plasma frequency and Fermi velocity", "method": {"name": "r²SCAN", "program": "The DFT code and BoltzTraP2 26.3.1", "known_error": "In our tests on 28 metals, its plasma frequencies missed the measured ones by 13% in the median and were mostly too high, most of all in the magnets Fe and FeSn, at 1.7 and 2.6 times the measured."}, "notes": ["BoltzTraP2 interpolated the bands from 1015 irreducible k-points. The sums over the Fermi surface are at 300 K, without spin–orbit coupling, averaged over magnetic domains. The plasma frequency is Drude's, unscreened. All electrons are taken to have one mean free path λ, which isn't calculated. Correlations that make electrons heavier are left out.", "These are the figures of the magnetic order that is given, and can change much with that order.", "The remaining notes are on the crystal's structure and ground state.", "r²SCAN can give a metal moments that are too large, or that the real one lacks, and can choose the wrong order."], "values": {"plasma_frequency_eV": 2.55, "rms_fermi_velocity_1e5_m_per_s": 4.13, "resistivity_times_mean_free_path_1e-16_ohm_m2": 32.3, "lowest_plasma_frequency_eV": 1.89, "highest_plasma_frequency_eV": 2.87, "resistivity_times_mean_free_path_along_best_axis_1e-16_ohm_m2": 25.6, "resistivity_times_mean_free_path_along_worst_axis_1e-16_ohm_m2": 56.1}, "structure": {"cell": {"a": 14.474, "b": 3.652, "c": 6.624, "beta": 116.9}, "sites": [["Zr", "4i", 0.2531, 0, 0.2778], ["Nb", "2a", 0, 0, 0], ["Se", "4i", 0.1143, 0, 0.4446], ["Se", "4i", 0.3729, 0, 0.0432]], "relaxed_in": "r²SCAN", "starting_structure": "a calculated one from the Alexandria database"}, "ground_state": {"method": "r²SCAN", "program": "dft", "energy_above_hull_meV_per_atom": 79, "magnetic_order": "antiferromagnetic"}, "notes_on_the_results": {"notes": ["The plasma frequency is 2.87 eV along b, 2.77 normal to the ab plane and 1.89 along a, with a root mean square of 2.55. On their own k-mesh, these sums have 0.32 states per eV and atom at the Fermi level.", "The resistivity times λ is 25.6 × 10⁻¹⁶ Ω m² along b, 27.9 normal to the ab plane and 56.1 along a, with a harmonic mean of 32.3."]}, "run_times": {"this_property": ["r²SCAN single point with band energies, 6 runs (14 atoms, 392 k-points, spin-polarised): from 68 s to 3.7 min (both of those: bands at 320 k-points) on 16 vCPUs, summing to 12 min.", "BoltzTraP2, band interpolation and Boltzmann transport, 3 runs (14 atoms, 12 bands): from 4 s (148 irreducible k-points) to 9 s (1,015 irreducible k-points) on 4 vCPUs (AMD EPYC), summing to 17 s.", "Together these used 3.2 vCPU-hours."]}}